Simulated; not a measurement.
{"formula": "CuAl5Se8", "space_group": "F-43m", "property": "phonon spectrum", "method": {"name": "harmonic phonons by finite displacements in r²SCAN", "program": "The DFT code for the forces and phonopy 4.13 for the interpolation, with our own scripts for the force constants and sums", "known_error": "In our tests of r²SCAN on insulators without moments, the highest optical frequency at Γ, without any longitudinal shift, was typically 1.3% from the measured one (91 crystals) and the entropy at 298 K 1.2% (62), with nine in ten within about 6 and 4%, but one soft polar mode was 30% too low."}, "notes": ["The force constants are from frozen waves at 3 distinct wavevectors, on a superlattice that is at least 14 Å across.", "The LO–TO splitting is from Born charges and ε∞ found by perturbation theory with r²SCAN.", "The optical frequencies at Γ are without the shift of the longitudinal modes.", "The sums over the modes are given whether or not the crystal survives to each temperature, and leave out anharmonicity and thermal expansion.", "An instability between the calculated wavevectors could be missed, as could a weak one to a uniform strain.", "The Debye temperature is that of a Debye spectrum with the same mean frequency, and can lie far from the usual one, which rests on the sound waves.", "The dispersion's lines are in the reciprocal axes of the conventional cell, and run from Γ up to the wave that doubles the primitive cell. A point with * is interpolated, which is least sure for the lowest branches, and can make a real mode imaginary. At ζ = 0 the longitudinal modes have their shift for that direction.", "The remaining notes are on the crystal's structure and ground state.", "r²SCAN puts Cu's and Ag's filled d levels too high, so such a compound's gap is typically 0.6 to 1.1 eV too narrow, and can close."], "caution": "The crystal's structure or ground state is in some doubt; see the notes after the results.", "values": {"has_imaginary_modes": false, "highest_frequency_cm-1": 393, "optical_frequencies_at_gamma_cm-1": [88, 88, 88, 94, 94, 94, 114, 114, 114, 119, 119, 122, 122, 122, 147, 147, 176, 176, 176, 207, 207, 207, 226, 243, 247, 247, 247, 252, 252, 275, 275, 275, 307, 307, 307, 382, 391, 391, 391], "highest_longitudinal_frequency_at_gamma_cm-1": 393, "frequencies_at_zone_boundary_cm-1": {"L": [53, 53, 72, 72, 85, 102, 102, 106, 119, 119, 134, 135, 138, 138, 138, 148, 148, 153, 156, 156, 169, 169, 196, 196, 196, 200, 240, 241, 251, 251, 262, 262, 273, 273, 294, 305, 305, 336, 336, 345, 380, 392], "X": [73, 73, 86, 86, 99, 105, 110, 110, 120, 123, 125, 125, 133, 135, 141, 147, 152, 152, 161, 168, 168, 168, 188, 194, 194, 196, 241, 246, 248, 254, 254, 282, 284, 284, 288, 305, 305, 318, 335, 335, 342, 375]}, "dispersion_cm-1": {"(ζ, 0, 0)": {"ζ = 0": [0, 0, 0, 88, 88, 88, 94, 94, 94, 114, 114, 115, 119, 119, 122, 122, 122, 147, 147, 176, 176, 176, 207, 207, 207, 226, 243, 247, 247, 247, 252, 252, 275, 275, 284, 307, 307, 372, 382, 391, 391, 393], "ζ = 1/2*": [49, 49, 72, 86, 86, 94, 98, 103, 103, 117, 117, 121, 121, 125, 137, 140, 140, 146, 160, 171, 172, 172, 200, 200, 201, 211, 242, 247, 249, 249, 250, 254, 278, 278, 291, 305, 305, 358, 363, 368, 368, 380], "ζ = 1": [73, 73, 86, 86, 99, 105, 110, 110, 120, 123, 125, 125, 133, 135, 141, 147, 152, 152, 161, 168, 168, 168, 188, 194, 194, 196, 241, 246, 248, 254, 254, 282, 284, 284, 288, 305, 305, 318, 335, 335, 342, 375]}, "(ζ, ζ, 0)": {"ζ = 0": [0, 0, 0, 88, 88, 88, 94, 94, 94, 114, 114, 115, 119, 119, 122, 122, 122, 147, 147, 176, 176, 176, 207, 207, 207, 226, 243, 247, 247, 247, 252, 252, 275, 275, 284, 307, 307, 372, 382, 391, 391, 393], "ζ = 1/2*": [45, 70, 79, 87, 91, 94, 104, 106, 113, 115, 122, 129, 133, 136, 137, 147, 148, 158, 159, 162, 166, 169, 194, 197, 198, 202, 241, 243, 249, 250, 257, 260, 272, 282, 292, 304, 308, 337, 344, 357, 372, 377], "ζ = 1": [73, 73, 86, 86, 99, 105, 110, 110, 120, 123, 125, 125, 133, 135, 141, 147, 152, 152, 161, 168, 168, 168, 188, 194, 194, 196, 241, 246, 248, 254, 254, 282, 284, 284, 288, 305, 305, 318, 335, 335, 342, 375]}, "(ζ, ζ, ζ)": {"ζ = 0": [0, 0, 0, 88, 88, 88, 94, 94, 94, 114, 114, 115, 119, 119, 122, 122, 122, 147, 147, 176, 176, 176, 207, 207, 207, 226, 243, 247, 247, 247, 252, 252, 275, 275, 284, 307, 307, 372, 382, 391, 391, 393], "ζ = 1/4*": [32, 32, 76, 83, 83, 86, 99, 99, 102, 115, 115, 127, 127, 128, 131, 133, 133, 152, 152, 170, 174, 174, 201, 202, 202, 215, 242, 244, 251, 251, 252, 252, 275, 275, 289, 304, 304, 361, 368, 368, 378, 393], "ζ = 1/2": [53, 53, 72, 72, 85, 102, 102, 106, 119, 119, 134, 135, 138, 138, 138, 148, 148, 153, 156, 156, 169, 169, 196, 196, 196, 200, 240, 241, 251, 251, 262, 262, 273, 273, 294, 305, 305, 336, 336, 345, 380, 392]}}, "density_of_states": {"bin_width_cm-1": 20, "percent_of_modes": [0, 1, 2, 3, 8, 10, 10, 11, 7, 7, 2, 0, 13, 4, 4, 5, 3, 4, 4, 1]}, "mean_frequency_cm-1": 195, "mean_frequency_by_element_cm-1": {"Cu": 127, "Al": 267, "Se": 159}, "debye_temperature_of_the_mean_frequency_K": 375, "widest_gap_cm-1": 14, "branch_groups": [{"branches": 22, "range_cm-1": [0, 176], "kinetic_energy_percent": {"Se": 77, "Al": 12, "Cu": 11}}, {"branches": 4, "range_cm-1": [188, 226], "kinetic_energy_percent": {"Se": 78, "Cu": 13}}, {"branches": 9, "range_cm-1": [240, 296], "kinetic_energy_percent": {"Al": 67, "Se": 32}}, {"branches": 7, "range_cm-1": [303, 393], "kinetic_energy_percent": {"Al": 85, "Se": 15}}], "zero_point_energy_meV_per_atom": 36.3, "vibrational_free_energy_meV_per_atom": {"50 K": 36, "100 K": 33, "200 K": 16, "298 K": -10, "600 K": -134, "1000 K": -358}, "vibrational_entropy_J_per_K_mol_atoms": {"50 K": 2.6, "100 K": 9.4, "200 K": 21.7, "298 K": 30.5, "600 K": 47.1, "1000 K": 59.7}, "isochoric_heat_capacity_J_per_K_mol_atoms": {"50 K": 5.9, "100 K": 14.0, "200 K": 20.8, "298 K": 22.9, "600 K": 24.4, "1000 K": 24.7}, "isochoric_specific_heat_at_298_K_J_per_g_K": 0.386, "mean_on_site_force_constant_N_per_m": {"Cu": 70, "Al": 125, "Se": 138}, "rms_displacement_along_one_axis_at_298_K_Å": {"Cu": 0.11, "Al": 0.095, "Se": 0.084}, "rms_displacement_along_one_axis_at_0_K_Å": {"Cu": 0.05, "Al": 0.054, "Se": 0.04}}, "structure": {"cell": {"a": 10.544}, "sites": [["Cu", "4a", 0, 0, 0], ["Al", "4c", 0.25, 0.25, 0.25], ["Al", "16e", 0.632, 0.632, 0.632], ["Se", "16e", 0.3834, 0.3834, 0.3834], ["Se", "16e", 0.8688, 0.8688, 0.8688]], "relaxed_in": "r²SCAN", "starting_structure": "a calculated one from the Materials Project"}, "ground_state": {"method": "r²SCAN", "program": "dft", "energy_above_hull_meV_per_atom": 30, "magnetic_order": "none"}, "notes_on_the_results": {"notes": ["The zone's boundary is listed only where a wave doubles the cell. The softest mode there has 68% of its kinetic energy on Se, 16% on Al and 16% on Cu, and moves the atoms mostly across the wavevector. Cu moves furthest.", "The remaining notes are on the crystal's structure and ground state.", "The crystal lies 30 meV per atom above another structure of this formula, one built by analogy with a form of CuIn₅Te₈, in space group C2."]}, "run_times": {"this_property": ["r²SCAN single point (14 atoms, 128 k-points): 29 s on 4 vCPUs (Intel Xeon).", "r²SCAN single point, 24 runs: from 17 s (14 atoms, 128 k-points) to 87 s (28 atoms, 64 k-points) on 16 vCPUs (Intel Xeon), summing to 22 min.", "r²SCAN DFPT permittivity and Born charges with their ground state (14 atoms, 5×5×5 k-mesh, further k-points of its own for the field's response): 46 s on 4 vCPUs (Intel Xeon 6975P-C).", "phonopy, phonon spectrum and thermal properties from given force constants (14 atoms): 3 s on 4 vCPUs (AMD EPYC).", "phonopy, phonon density of states from given force constants (14 atoms): 2 s on 4 vCPUs (AMD EPYC).", "phonopy, phonon dispersion from given force constants (14 atoms): 2 s on 4 vCPUs (AMD EPYC).", "Together these used 6.0 vCPU-hours."]}}